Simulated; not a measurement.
{"title": "CH₃* + H* → CH₄(g), at neighbouring atoms of two dimers in one row (Ge–CH₃ and Ge–H) on otherwise H-covered Si(001)-2×1", "sort": "recombinative desorption", "process": "epitaxy on Si from the vapour, or its doping, pretreatment or contamination", "equation": "CH₃* + H* → CH₄(g)", "surface": "H-covered Si(001)-2×1: rows of dimers, eight to a cell. Each dangling bond bears H, except at the reacting site. The site is neighbouring atoms of two dimers in one row (Ge and Ge), of which the first bears CH₃ and the second H. In the equation, * marks a group on the surface.", "series": [{"series": "recombinative desorption, as the reaction changes (crystal: Si; face: (001)-2×1; cover of the other sites: H; site: neighbouring atoms of two dimers in one row; site's atoms: Ge and Ge)", "what_changes": "the reaction", "here": "CH₃* + H* → CH₄(g), at neighbouring atoms of two dimers in one row (Ge–CH₃ and Ge–H)"}, {"series": "recombinative desorption, as the site's atoms change (reaction: CH₃* + H* → CH₄(g); crystal: Si; face: (001)-2×1; cover of the other sites: H; site: neighbouring atoms of two dimers in one row)", "what_changes": "the site's atoms", "here": "at neighbouring atoms of two dimers in one row (Ge–CH₃ and Ge–H)"}, {"series": "recombinative desorption, as the site changes (reaction: CH₃* + H* → CH₄(g); crystal: Si; face: (001)-2×1; cover of the other sites: H; site's atoms: Ge and Ge)", "what_changes": "the site", "here": "at neighbouring atoms of two dimers in one row (Ge–CH₃ and Ge–H)"}, {"series": "recombinative desorption, as the cover of the other sites changes (reaction: CH₃* + H* → CH₄(g); crystal: Si; face: (001)-2×1; at neighbouring atoms of two dimers in one row (Ge–CH₃ and Ge–H))", "what_changes": "the cover of the other sites", "here": "H"}], "method": {"slab": "The slab has 7 atomic layers, and was built at the bulk's r²SCAN+rVV10 lattice constants. Its lowest two layers are held, as is the underside's ending of H. The top's reconstruction and cover were chosen, and weren't tested against others. For this record DFT relaxed all but the 64 held atoms of the slab's 163 (Ge₂Si₁₁₀CH₅₀), in a periodic cell of 15.37 by 15.37 Å at 90° (2.36 nm²) that is 25 Å high.", "dft": "Plane-wave PAW DFT in our DFT code, with a cutoff of 510 eV (around which the plane waves fade out), the single k-point (0.25, 0.25), Gaussian smearing of 0.02 eV and a dipole correction. Each gas is one molecule in a box, at the same cutoff. Structures were converged on r²SCAN+rVV10's own forces, to 0.03 eV/Å unless a doubt says otherwise, by our optimiser, in which a learned potential only chooses the next point. Each energy is then a single point with a search for lower electronic states, magnetic ones included. The values in HSE06-D3(BJ), rev-vdW-DF2 and RPBE are such single points on r²SCAN+rVV10's structures, and not those methods' own minima or saddles. RPBE has no dispersion term, so can put a state that dispersion binds, as it does a large adsorbed molecule, far too high.", "search": "Paths were searched with the potential PET-MAD (PET-MAD-S 1.6, learned from r²SCAN without spin), with D3(BJ) added. From 1 choice of reacting atoms it relaxed 95 poses with the bonds half made, tried to climb from 1 of them to saddles, and drove the bonds from 10 other starts, and found 10 paths, repeats included. 2 of the lowest paths were then tried in DFT. The record gives one that runs downhill from the gas if there is one, and otherwise the lowest, preferring those without side reactions. Each saddle has a negative curvature in DFT, and was followed down on both sides. A lower path, or another reaction altogether, may exist.", "clusters": "A value “on a cluster” is the slab's in HSE06-D3(BJ), plus the named method's less HSE06-D3(BJ)'s on CH18Ge2Si7, which is cut from each structure around the reacting atoms, with H on its 12 cut bonds. A gas is its own cluster. Those runs are our DFT code's, all-electron and scalar-relativistic, with the functionals in x2c-TZVPPall with added diffuse functions, and with no counterpoise correction. CCSD(T) is on restricted Hartree–Fock orbitals, with a frozen core and frozen natural orbitals, in x2c-TZVPPall, and MP2 adds the step to x2c-QZVPPall with diffuse functions, without extrapolating. Whatever the cluster leaves out, such as most of a molecule's binding by dispersion, stays the hybrid's. As a test of the cut, the change from r²SCAN+rVV10 to HSE06-D3(BJ) in the barrier differs by 0.02 eV between cluster and slab, or 1% of that value.", "zero_point_terms": "They are harmonic, from the vibrations of 14 atoms at and around the reacting bonds, with all the others held. Each is for r²SCAN+rVV10's own states, and needn't suit a method whose value is between others."}, "known_errors": ["This sort of step missed our check against measurements. Against 6 measured barriers to the desorption of H₂ from Si, Ge and diamond, and of HCl and HBr from Ge, with zero-point terms added and the lowest of our mechanisms for each, r²SCAN+rVV10 was off by 0.33 eV on average (15% of their mean size), and too high in 4. On the same structures the error was 0.34 eV (15%) in HSE06-D3(BJ), 0.43 eV (19%) in rev-vdW-DF2, 0.49 eV (21%) in RPBE. Of 8 differences over 0.3 eV between those cases, r²SCAN+rVV10 had the right sign in 8, and was off by 0.63 eV (39%) on average. Most of the references rest on desorption peaks with an assumed prefactor, and are uncertain by about 15%. The largest misses, on diamond, are each for one mechanism. ", "In 94 random steps of this kind, a second search with two to four times the tries found a path more than 0.1 eV lower, or one with no barrier, in 6, where barriers averaged 1.0 eV. Six slower ones hadn't ended, and neither search can find a mechanism that wasn't among its routes.", "On our structures, mostly of non-metals, VASP's single points repeated 133 of r²SCAN+rVV10's barriers to 0.008 eV on average (1% of their mean size), and 159 reaction energies to 0.012 eV (1%). A finer k-mesh moved such values by under 0.01 eV on average (under 1%), and by 0.17 eV at most.", "Energies are electronic ones, extrapolated to no smearing, with no zero-point, thermal or entropy terms and no spin–orbit coupling. They hold for this slab and coverage, and the slab's size wasn't varied for this case."], "doubts": ["Some of these results are doubtful; see the notes after them."], "reacting_bonds": {"site_and_mechanism": "the two groups join and leave", "bonds_to_form": ["C160–H159"], "bonds_to_break": ["Ge11–C160", "Ge15–H159"]}, "outcome": "One saddle was found on the path.", "values": [{"quantity": "barrier", "definition": "The energy of the saddle less that of the path's start.", "eV": {"r²SCAN+rVV10": 2.52, "CCSD(T) on a cluster": 2.87, "HSE06-D3(BJ)": 2.6, "rev-vdW-DF2": 2.28, "RPBE": 2.33, "ωB97M-V on a cluster": 2.89}, "agreement": "The slab's 3 methods with dispersion span 0.32 eV, or 13% of r²SCAN+rVV10's value.", "zero_point_term_to_add_eV": {"r²SCAN+rVV10": -0.11}}, {"quantity": "reverse barrier", "definition": "The energy of the saddle less that of the path's end.", "eV": {"r²SCAN+rVV10": 1.31, "CCSD(T) on a cluster": null, "HSE06-D3(BJ)": 1.36, "rev-vdW-DF2": 1.19, "RPBE": 1.34, "ωB97M-V on a cluster": null}, "agreement": "The slab's 3 methods with dispersion span 0.17 eV, or 13% of r²SCAN+rVV10's value.", "zero_point_term_to_add_eV": {"r²SCAN+rVV10": -0.13}}, {"quantity": "reaction energy", "definition": "The energy of the products apart less that of the surface before the step. It's negative where the step releases energy. The surface after is the lowest of 3 relaxed forms.", "eV": {"r²SCAN+rVV10": 1.31, "CCSD(T) on a cluster": null, "HSE06-D3(BJ)": 1.37, "rev-vdW-DF2": 1.19, "RPBE": 0.87, "ωB97M-V on a cluster": null}, "agreement": "The slab's 3 methods with dispersion agree on the sign, and span 0.18 eV, or 14% of r²SCAN+rVV10's value. RPBE, without dispersion, has the same sign as r²SCAN+rVV10.", "zero_point_term_to_add_eV": {"r²SCAN+rVV10": 0.02}}, {"quantity": "reaction energy before anything leaves", "definition": "The energy of the path's end less that of the surface before the step.", "eV": {"r²SCAN+rVV10": 1.17, "CCSD(T) on a cluster": null, "HSE06-D3(BJ)": 1.19, "rev-vdW-DF2": 1.04, "RPBE": 0.96, "ωB97M-V on a cluster": null}, "agreement": "The slab's 3 methods with dispersion agree on the sign, and span 0.15 eV, or 13% of r²SCAN+rVV10's value. RPBE, without dispersion, has the same sign as r²SCAN+rVV10.", "zero_point_term_to_add_eV": {"r²SCAN+rVV10": 0.04}}, {"quantity": "desorption energy of what leaves", "definition": "The energy of the products apart less that of the path's end. It includes the surface's relaxation afterwards, and no barrier to it was searched for.", "eV": {"r²SCAN+rVV10": 0.14, "CCSD(T) on a cluster": null, "HSE06-D3(BJ)": 0.18, "rev-vdW-DF2": 0.15, "RPBE": -0.09, "ωB97M-V on a cluster": null}, "agreement": "The slab's 3 methods with dispersion agree on the sign, and span 0.04 eV, or 29% of r²SCAN+rVV10's value. RPBE, without dispersion, has the opposite sign to r²SCAN+rVV10.", "zero_point_term_to_add_eV": {"r²SCAN+rVV10": -0.02}}], "rate_constants": {"about": "log₁₀ of rates in s⁻¹ over one saddle at one site, by harmonic transition-state theory. Each takes its method's energies, and r²SCAN+rVV10's quantum vibrations of the atoms that the zero-point terms cover, with those under 50 cm⁻¹ raised to that. The spread is that of the methods with dispersion. It isn't the whole error, since tunnelling, other paths, anharmonic motion and the other atoms' entropy are left out. None is given where a barrier is too low for the theory, or from a molecule that the method binds by under 3kT. They haven't been checked against measurements, and aren't rates of growth or etching.", "tables": [{"of": "From the path's start over the saddle.", "rates": [{"celsius": 400, "log10_per_second": {"r²SCAN+rVV10": -5.1, "CCSD(T) on a cluster": -7.7, "HSE06-D3(BJ)": -5.7, "rev-vdW-DF2": -3.3, "RPBE": -3.7, "ωB97M-V on a cluster": -7.9}, "spread_in_decades": 4.6}, {"celsius": 600, "log10_per_second": {"r²SCAN+rVV10": -0.9, "CCSD(T) on a cluster": -2.9, "HSE06-D3(BJ)": -1.4, "rev-vdW-DF2": 0.5, "RPBE": 0.2, "ωB97M-V on a cluster": -3.0}, "spread_in_decades": 3.5}, {"celsius": 800, "log10_per_second": {"r²SCAN+rVV10": 1.7, "CCSD(T) on a cluster": 0.1, "HSE06-D3(BJ)": 1.4, "rev-vdW-DF2": 2.9, "RPBE": 2.6, "ωB97M-V on a cluster": 0.0}, "spread_in_decades": 2.9}, {"celsius": 1000, "log10_per_second": {"r²SCAN+rVV10": 3.6, "CCSD(T) on a cluster": 2.2, "HSE06-D3(BJ)": 3.3, "rev-vdW-DF2": 4.5, "RPBE": 4.3, "ωB97M-V on a cluster": 2.1}, "spread_in_decades": 2.4}]}]}, "notes": ["CCSD(T) on a cluster gave no energy for the path's end and the surface after the step. A closed shell or a doublet on the cluster can't stand for the slab's spin.", "ωB97M-V on a cluster gave no energy for the path's end and the surface after the step. A closed shell or a doublet on the cluster can't stand for the slab's spin."], "states": {"about": "All of these are r²SCAN+rVV10's, unless a key names another method. An atom's number is its place in the cell, and a bonded neighbour is any atom within about 1.3 times the sum of the covalent radii, which at a saddle can be a mere contact. Energies count from the surface before the step, with any arriving gas far away. An imaginary wavenumber is from DFT's curvature along a direction that the optimiser's model gave, so its size is a lower limit. Stiff vibrations are the harmonic ones above 1300 cm⁻¹, of the atoms around the reacting bonds alone. Bader's charges are left out where their basins were doubtful, and on a slab with covalent bonds between like atoms, where their signs can mislead. Löwdin's are on another scale, and are too positive by the electrons that their orbitals miss, as their mean shows. Atoms' moments are Hirshfeld's. A slab's gap and edges are those of the whole thin slab at its k-points, surface states and underside included, so they aren't the material's own. Those points omit Γ, so they can overstate even the slab's gap, and serve only to compare states. Where a molecule has no bound empty level, its LUMO is a state of its box. The dipole is the whole cell's, and is positive where its positive end is on top.", "in_order": [{"state": "the surface before the step", "is": "a minimum", "energy_eV": 0.0, "lengths_Å": {"C160–H159": 3.9, "Ge11–C160": 1.97, "Ge15–H159": 1.54}, "stiff_vibrations_per_cm": [1450, 1457, 2056, 2147, 2160, 3045, 3136, 3142], "bonded_neighbours_Å": {"Ge11": "C160 1.97, Si27 2.39, Si23 2.40, Si12 2.45", "Ge15": "H159 1.54, Si31 2.39, Si27 2.39, Si16 2.45", "H159": "Ge15 1.54", "C160": "H162 1.09, H163 1.09, H161 1.09, Ge11 1.97"}, "loewdin_charges_e": {"Ge11": 0.22, "Ge15": 0.02, "H159": -0.02, "C160": -0.67, "mean of all atoms": 0.04}, "gap_eV": {"r²SCAN+rVV10": 1.99, "HSE06-D3(BJ)": 2.44}, "band_edges_from_the_vacuum_eV": {"r²SCAN+rVV10": {"highest_filled": -5.29, "lowest_empty": -3.3}, "HSE06-D3(BJ)": {"highest_filled": -5.54, "lowest_empty": -3.1}}, "dipole_e_Å": 0.32}, {"state": "the path's start", "is": "a minimum", "energy_eV": -0.04, "lengths_Å": {"C160–H159": 3.91, "Ge11–C160": 1.97, "Ge15–H159": 1.54}, "stiff_vibrations_per_cm": [1452, 1454, 2059, 2146, 2159, 3030, 3124, 3130], "bonded_neighbours_Å": {"Ge11": "C160 1.97, Si27 2.39, Si23 2.39, Si12 2.45", "Ge15": "H159 1.54, Si31 2.39, Si27 2.39, Si16 2.45", "H159": "Ge15 1.54", "C160": "H162 1.09, H161 1.09, H163 1.09, Ge11 1.97"}, "loewdin_charges_e": {"Ge11": 0.22, "Ge15": 0.02, "H159": -0.02, "C160": -0.67, "mean of all atoms": 0.04}, "gap_eV": {"r²SCAN+rVV10": 1.99, "HSE06-D3(BJ)": 2.44}, "dipole_e_Å": 0.31}, {"state": "the saddle", "is": "a saddle", "energy_eV": 2.48, "lengths_Å": {"C160–H159": 1.42, "Ge11–C160": 2.24, "Ge15–H159": 1.92}, "angles_deg": {"Ge11–C160–H159": 78, "Ge15–H159–C160": 175}, "imaginary_wavenumber_per_cm": 1266, "stiff_vibrations_per_cm": [1350, 1427, 1473, 2142, 2152, 2853, 3041, 3131], "bonded_neighbours_Å": {"Ge11": "C160 2.24, Si27 2.36, Si23 2.44, Si12 2.45", "Ge15": "H159 1.92, Si27 2.38, Si31 2.46, Si16 2.47", "H159": "Ge15 1.92", "C160": "H163 1.09, H162 1.09, H161 1.11, Ge11 2.24"}, "loewdin_charges_e": {"Ge11": 0.19, "Ge15": -0.2, "H159": 0.15, "C160": -0.68, "mean of all atoms": 0.04}, "gap_eV": {"r²SCAN+rVV10": 1.91, "HSE06-D3(BJ)": 2.33}, "dipole_e_Å": 0.42}, {"state": "the path's end", "is": "a minimum", "energy_eV": 1.17, "lengths_Å": {"C160–H159": 1.09, "Ge11–C160": 3.88, "Ge15–H159": 3.45}, "bonded_neighbours_Å": {"Ge11": "Si27 2.38, Si23 2.39, Si12 2.46", "Ge15": "Si27 2.38, Si31 2.39, Si16 2.45", "H159": "C160 1.09", "C160": "H161 1.09, H159 1.09, H162 1.09, H163 1.09"}, "loewdin_charges_e": {"Ge11": -0.05, "Ge15": -0.05, "H159": 0.2, "C160": -0.64, "mean of all atoms": 0.04}, "moments_muB": {"cell": 0.0, "Ge15": -0.49, "Ge11": 0.49}, "gap_eV": {"r²SCAN+rVV10": 1.05, "HSE06-D3(BJ)": 1.41}, "dipole_e_Å": 0.22}, {"state": "the surface after the step", "is": "a minimum", "stiff_vibrations_per_cm": [2159, 2161], "bonded_neighbours_Å": {"Ge11": "Si27 2.38, Si23 2.39, Si12 2.46", "Ge15": "Si27 2.38, Si31 2.39, Si16 2.45"}, "loewdin_charges_e": {"Ge11": -0.05, "Ge15": -0.05, "mean of all atoms": 0.04}, "moments_muB": {"cell": 0.0, "Ge15": -0.51, "Ge11": 0.51}, "gap_eV": {"r²SCAN+rVV10": 1.06, "HSE06-D3(BJ)": 1.41}, "band_edges_from_the_vacuum_eV": {"r²SCAN+rVV10": {"highest_filled": -5.11, "lowest_empty": -4.05}, "HSE06-D3(BJ)": {"highest_filled": -5.27, "lowest_empty": -3.86}}, "dipole_e_Å": 0.19}, {"state": "the leaving gas", "is": "a molecule of CH₄", "lengths_Å": {"C160–H159": 1.09}, "bonded_neighbours_Å": {"H159": "C160 1.09", "C160": "H163 1.09, H161 1.09, H162 1.09, H159 1.09"}, "loewdin_charges_e": {"H159": 0.21, "C160": -0.65, "mean of all atoms": 0.04}, "homo_lumo_gap_eV": {"r²SCAN+rVV10": 9.73, "HSE06-D3(BJ)": 10.18}}]}, "structures": {"about": "Positions in Å of the reacting groups and the atoms that hold them, with the vacuum along +z. The slab is periodic in its plane, so two bonded atoms may be printed a cell apart. The minima and saddles are r²SCAN+rVV10's.", "the path's start": "Ge11 8.39 7.67 15.05; Si12 10.84 7.68 15.00; Ge15 8.40 11.54 15.02; Si16 10.84 11.53 15.00; Si23 7.80 5.75 13.76; Si27 7.79 9.60 13.77; Si31 7.79 13.48 13.76; H159 7.85 11.55 16.46; C160 7.67 7.66 16.88; H161 8.02 6.77 17.41; H162 8.00 8.55 17.42; H163 6.58 7.65 16.85", "the saddle": "Ge11 8.42 7.88 14.86; Si12 10.87 7.73 14.96; Ge15 8.34 11.38 15.20; Si16 10.80 11.50 14.99; Si23 7.76 5.77 13.84; Si27 7.83 9.75 13.54; Si31 7.78 13.37 13.88; H159 7.98 9.80 16.23; C160 7.75 8.57 16.89; H161 7.76 7.46 16.99; H162 8.41 8.88 17.70; H163 6.71 8.83 17.07", "the path's end": "Ge11 8.41 7.67 15.00; Si12 10.86 7.68 14.99; Ge15 8.41 11.55 15.00; Si16 10.87 11.54 14.99; Si23 7.78 5.73 13.75; Si27 7.76 9.61 13.78; Si31 7.79 13.49 13.75; H159 7.12 9.83 17.70; C160 6.10 9.48 17.53; H161 6.06 8.40 17.63; H162 5.43 9.94 18.26; H163 5.78 9.77 16.53"}, "notes_on_the_results": {"doubts": ["A further relaxation, which began with an unpaired electron on each lone dangling bond, lowered the path's end by 0.07 eV and the surface after the step by 0.11 eV in r²SCAN+rVV10, and the values use that form. The way to it wasn't calculated, and any other state with two such bonds may be too high by about as much."]}, "run_times": ["relaxations with the learned potential PET-MAD and D3(BJ) (163 atoms): 32 s on 8 vCPUs (AMD EPYC).", "search for the step's paths with the learned potential PET-MAD and D3(BJ) (163 atoms): 2,048 s on 16 vCPUs (Intel Xeon).", "r²SCAN+rVV10 relaxation in our DFT code, with the learned potential PET-MAD choosing the steps, 8 runs (158 to 165 atoms): 60 to 609 s each on 16 vCPUs (AMD EPYC, Intel Xeon).", "r²SCAN+rVV10 single point in our DFT code, with a search for lower electronic states, 10 runs (158 to 163 atoms): 128 to 660 s each on 16 vCPUs (AMD EPYC, Intel Xeon).", "r²SCAN+rVV10 search for saddles and their ends in our DFT code, with the learned potential PET-MAD choosing the steps (163 atoms): 2,264 s on 16 vCPUs (AMD EPYC).", "r²SCAN+rVV10 relaxation of a molecule in our DFT code, with the learned potential PET-MAD choosing the steps (5 atoms): 21 s on 8 vCPUs (Intel Xeon).", "r²SCAN+rVV10 single point of a molecule in our DFT code, with a search for lower electronic states (5 atoms): 28 s on 8 vCPUs (Intel Xeon).", "rev-vdW-DF2 single point of a molecule in our DFT code, with a search for lower electronic states (5 atoms): 19 s on 8 vCPUs (Intel Xeon).", "RPBE single point of a molecule in our DFT code, with a search for lower electronic states (5 atoms): 11 s on 8 vCPUs (AMD EPYC).", "HSE06-D3(BJ) single point of a molecule in our DFT code, with a search for lower electronic states (5 atoms): 18 s on 8 vCPUs (Intel Xeon).", "rev-vdW-DF2 single point in our DFT code, with a search for lower electronic states (163 atoms): 92 s on 16 vCPUs (AMD EPYC).", "RPBE single point in our DFT code, with a search for lower electronic states (163 atoms): 86 s on 16 vCPUs (AMD EPYC).", "HSE06-D3(BJ) single point in our DFT code, with a search for lower electronic states (163 atoms): 28 s on one H200.", "rev-vdW-DF2 single points on 4 structures in our DFT code, with a search for lower electronic states (163 atoms): 496 s on 16 vCPUs (AMD EPYC).", "RPBE single points on 4 structures in our DFT code, with a search for lower electronic states (163 atoms): 748 s on 16 vCPUs (AMD EPYC).", "HSE06-D3(BJ) single points on 4 structures in our DFT code, with a search for lower electronic states (163 atoms): 9,968 s on 16 vCPUs (Intel Xeon).", "r²SCAN+rVV10 force constants by finite differences in our DFT code, 5 runs (158 to 163 atoms): 1,190 to 3,556 s each on 16 vCPUs (AMD EPYC, Intel Xeon).", "r²SCAN+rVV10 force constants by finite differences in our DFT code (5 atoms): 76 s on 8 vCPUs (Intel Xeon).", "single points of a molecule or a capped cluster in HSE06-D3(BJ), ωB97M-V, r²SCAN+rVV10, in a triple-zeta basis, in our DFT code, 4 runs (5 to 28 atoms): 6 to 77 s each on 8 vCPUs (Intel Xeon).", "CCSD(T) of a molecule or a capped cluster in a triple-zeta basis, with MP2 in a quadruple-zeta one, in our DFT code, 3 runs (28 atoms): 159 to 319 s each on 32 vCPUs (AMD EPYC).", "CCSD(T) of a molecule or a capped cluster in a triple-zeta basis, with MP2 in a quadruple-zeta one, in our DFT code (5 atoms): 8 s on 8 vCPUs (AMD EPYC)."]}